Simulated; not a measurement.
{"formula": "SmMg2H7", "space_group": "P4_12_12", "property": "lattice thermal conductivity", "of": {"temperature_K": 600}, "method": {"name": "the phonons' Boltzmann equation with three-phonon, four-phonon and isotope scattering, and wave-like tunnelling between branches, on forces from r²SCAN", "program": "Our DFT code, phono3py 4.13 and FourPhonon 1.3, with our own scripts for the force constants", "known_error": "In our tests near 300 K, some in PBEsol, crystals that were too anharmonic for this method or had imaginary modes came out at 0.3 to 4 times the measured value."}, "notes": ["The crystal is taken as perfectly ordered, and any mixing of its elements on one kind of site, as in a solid solution, would usually lower the conductivity, and greatly if their masses differ widely.", "Wavevectors q are in the reciprocal axes of the conventional cell.", "Our tests of these vibrations against measurement had no crystal with a partly filled 4f shell in the core.", "The remaining notes are on the crystal's structure and ground state.", "Sm is calculated as trivalent, with its 4f electrons held in the core, so their moment and levels are left out. Its PAW file is pslibrary's, regenerated with an added f projector that was set by agreement with VASP.", "Sm's empty 4f level may really lie below the conduction band, and narrow the gap.", "The gap in r²SCAN is usually too narrow, unless a real 4f level lies inside it."], "caution": "Some of these results are doubtful; see the notes after them.", "values": {"conductivity_W_per_m_K": null}, "structure": {"cell": {"a": 6.198, "c": 9.351}, "sites": [["Sm", "4a", 0.2275, 0.2275, 0], ["Mg", "8b", 0.0302, 0.738, 0.9006], ["H", "4a", 0.7462, 0.7462, 0], ["H", "8b", 0.0261, 0.9615, 0.3777], ["H", "8b", 0.065, 0.4233, 0.824], ["H", "8b", 0.1586, 0.6909, 0.5041]], "relaxed_in": "r²SCAN", "starting_structure": "a calculated one from the Materials Project"}, "ground_state": {"method": "r²SCAN", "program": "our DFT code", "energy_above_hull_meV_per_atom": 33, "magnetic_order_without_4f_moments": "none"}, "notes_on_the_results": {"notes": ["The conductivity isn't settled, since at 600 K the calculated widths of its phonons are on average 12.3% of their frequencies, and we trust this perturbation theory only up to 8%. The fitted force constants give no imaginary phonon.", "The solution itself came to 1.90 W/(m K), as a mean over directions. That and the figures below may be far off, and count as no values. In our tests, crystals that were too anharmonic mostly came out at 0.4 to 0.9 times their measured conductivities, but CuI at 4 times. The force constants were fitted to the forces in 36 randomly displaced supercells, with Born charges found by perturbation theory in our DFT code with r²SCAN.", "By direction, the solution came to 1.83 W/(m K) in the plane of a and b, and 2.05 along c.", "The heat capacity is 3.41 MJ/(m³ K). In displacements as large as classical thermal motion's, the cubic forces are 27% of the harmonic ones. The strongest bonds set that figure, which says little of a loosely held atom. Over all the modes, most of which carry little heat, the phonons' widths are on average 12.3% of their frequencies. Four-phonon collisions make 21% of the scattering of those that carry the heat.", "Half of the heat is carried by phonons below 63 cm⁻¹, and nine tenths below 500, in a spectrum that reaches 1367. Half is carried by free paths of over 2.8 nm, in modes that hold 0.81% of the heat capacity. Half is carried by phonons that are faster than 2.5 km/s, and half by those that live longer than 1.5 ps. These medians follow whichever modes still carry the heat, so more scattering can raise them.", "By frequency, in steps of 100 cm⁻¹ from zero, the shares of the heat are 61, 12, 11, 4, 1, 3, 1 and 1%, with 5% above 800. By branch, counted from the lowest at each wavevector, the first 6 carry 18, 28, 3, 7, 4 and 1%, and the other 114 together 39%.", "These are the 8 modes with the largest shares of the heat on this mesh of 75 wavevectors, each with its number of equivalent wavevectors, its frequency, speed and lifetime, and their joint share: branch 2 at q = (1/5, 0, 0), ×4, 42 cm⁻¹, 3.4 km/s, 5.5 ps, 10.5%; branch 1 at q = (0, 0, 1/3), ×2, 40 cm⁻¹, 3.1 km/s, 7.9 ps, 7.6%; branch 2 at q = (0, 0, 1/3), ×2, 40 cm⁻¹, 3.1 km/s, 6.6 ps, 6.7%; branch 4 at q = (1/5, 0, 0), ×4, 63 cm⁻¹, 4.0 km/s, 1.9 ps, 5.1%; branch 1 at q = (1/5, 0, 0), ×4, 36 cm⁻¹, 3.1 km/s, 2.8 ps, 4.5%; branch 2 at q = (1/5, 1/5, 0), ×4, 50 cm⁻¹, 2.8 km/s, 3.5 ps, 4.0%; branch 2 at q = (1/5, 0, 1/3), ×8, 55 cm⁻¹, 2.5 km/s, 2.0 ps, 3.9%; branch 1 at q = (1/5, 0, 1/3), ×8, 50 cm⁻¹, 2.4 km/s, 1.9 ps, 3.4%. The modes nearest Γ also stand for the longer waves that the mesh misses, so their shares, and those of the lowest frequencies, depend on the mesh. The four-phonon rates are sampled at random, so the lifetime and share of a mode that is scattered mostly that way can be far off.", "It would be 13% higher without four-phonon scattering, 1% higher with one isotope of each element, and the same by relaxation times, which treat every collision as resisting the flow. Tunnelling between modes gives 66% of it, or 1.3 W/(m K), which is left out of the shares of the heat above. Our own correction for the longest sound waves, which phono3py's mesh samples poorly, gives 7% of the conductivity. In grains of 100 nm, whose walls scatter every phonon, it is 1.85 W/(m K), or 97% as much. That includes 1.3 W/(m K) of tunnelling, which was calculated again with the walls' scattering added to the modes' widths. Of the heat in those grains, tunnelling aside, half is carried below 70 cm⁻¹ and nine tenths below 541, and the lowest three branches carry 45%. With tunnelling, the conductivity within such a grain is 1.79 W/(m K) along a, 1.79 along b and 1.97 along c. Tunnelling isn't calculated again for the mean values without four-phonon scattering and with one isotope of each element, but is held at 1.3 W/(m K).", "By the fitted force constants, the lowest optical mode at Γ is 48 cm⁻¹, with 93% of its kinetic energy on Sm; and the lowest mode of the waves that double the cell, at M, is 42 cm⁻¹, with 92% of its kinetic energy on Sm. A mode can be low because its atoms are heavy, so these shares needn't show which atom is held most loosely.", "At 600 K its phonons are strongly damped. Heat then also shifts their frequencies, which is left out, and can change the value by a third or more. The 4f levels of Sm, which scatter phonons and hold heat in a real crystal, are left out. Hydrogen's zero-point motion is large, and its effect on the force constants is left out. In our test, r²SCAN gave LiH 1.5 times its measured conductivity, and NaH 3 times a pressed pellet's.", "A separate calculation of its harmonic spectrum, by frozen waves, found no imaginary mode at its own wavevectors."]}, "run_times": {"this_property": ["Drawing of randomly displaced supercells: 4 s on 4 vCPUs (Intel Xeon).", "Our DFT code, r²SCAN single point, 40 runs: from 11 s (120 atoms, 2×2×2 k-mesh) to 42 s (200 atoms, 12 k-points) on 16 vCPUs (AMD EPYC), summing to 14 min.", "Our DFT code, r²SCAN DFPT permittivity and Born charges with their ground state (40 atoms, 36 k-points, 144-point k-mesh for the field's response in a reduced basis): 99 s on 16 vCPUs (AMD EPYC).", "phono3py and FourPhonon, phonon Boltzmann transport with three-phonon scattering and randomly sampled four-phonon processes, after a fit of force constants to given forces (40 atoms, 75 three-phonon q-points): 3.7 min on 16 vCPUs (AMD EPYC).", "Together these used 5.2 vCPU-hours."]}}